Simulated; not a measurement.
{"formula": "Pd6Pt2Sn", "space_group": "C2/m", "property": "optical response and colour of a metal", "method": {"name": "r²SCAN", "program": "dft", "known_error": "In our tests on 21 metals, its reflectance near 633 nm missed the measured one by 4 percentage points in the median, but by 19 to 28 in copper, TiN and AuAl₂, and in an earlier test by 38 in VN."}, "notes": ["The spectrum is that of independent particles, without local fields or spin–orbit coupling. The free electrons' damping isn't calculated, but taken as 0.1 eV. The transitions between bands are smeared by 0.1 eV, and their lifetimes, which would smooth peaks and dips, are left out.", "A reflectance is a flat surface's at normal incidence, and the colour is that of its mirror reflection in daylight. They and ε are means over polarisations. The film is free-standing and has that mean ε, and the sunlight is AM1.5G. The sphere is far smaller than the wavelength, and a value for a range is a mean over photon energy.", "The lowest plasmon is taken as the first energy at which ε₁ rises through zero with an ε₂ under 2, or under 5 if that zero is sharp."], "values": {"unscreened_plasma_energy_of_free_electrons_eV": 4.9, "least_unscreened_plasma_energy_over_polarisations_eV": 4.25, "polarisation_of_plasmon_and_onset": "in the direction in which the crystal conducts best", "lowest_plasmon_eV": null, "interband_onset_eV": null, "reflectance_percent": {"450 nm": 60, "550 nm": 65, "633 nm": 69, "650 nm": 69}, "permittivity_at_633_nm": {"ε1": -13, "ε2": 20}, "interband_ε2": {"0.5 eV": 109, "0.75 eV": 64, "1 eV": 43, "1.25 eV": 35, "1.5 eV": 29, "2 eV": 19, "3 eV": 11, "5 eV": 5.3}, "plasmonic_quality_−ε1/ε2_at_633_nm": 0.65, "colour_CIELAB": {"L*": 85, "a*": 1, "b*": 5, "C*": 5}, "sunlight_absorbed_by_an_opaque_piece_percent": 30, "daylight_through_a_10_nm_film_percent": 23, "width_of_hyperbolic_range_eV": 0.0, "absorption_of_a_small_sphere_in_water_um2_per_um3": {"400 to 700 nm": 17, "700 to 1350 nm": 3.6}, "mean_interband_ε2_from_800_to_2500_nm": 51}, "structure": {"cell": {"a": 11.652, "b": 3.992, "c": 6.278, "beta": 107.89}, "sites": [["Pd", "4i", 0.1116, 0, 0.6679], ["Pd", "4i", 0.2226, 0, 0.334], ["Pd", "4i", 0.3347, 0, 0.9996], ["Pt", "4i", 0.4437, 0, 0.6616], ["Sn", "2a", 0, 0, 0]], "relaxed_in": "r²SCAN", "starting_structure": "a calculated one from the Alexandria database"}, "ground_state": {"method": "r²SCAN", "program": "dft", "energy_above_hull_meV_per_atom": 17, "magnetic_order": "none"}, "notes_on_the_results": {"notes": ["The free electrons' plasma energy is 4.90 eV (5.4 along b, 4.9 at 6° from a and 4.2 nearly perpendicular to the ab plane). The plasmon is given for light polarised in the direction in which the crystal conducts best. That polarisation's ε₁ first rises through zero at 7.40 eV, but with an ε₂ of 3.6 that is too damped to count as a plasmon. With such a loss a zero counts only if its width is under a fifth of its energy, and this one's width is more than that energy. That polarisation has no plasmon up to 24 eV.", "For light polarised in the direction in which the crystal conducts best, the ε₂ of the transitions between bands is already over 1 at 0.3 eV, the lowest energy that is looked at, so no onset is given.", "At 633 nm, depending on the polarisation, the reflectance runs from 66 to 71%, a contrast of 5 points.", "The absorption of a small sphere of it in water has no strong, clear peak between 0.5 and 5 eV, but rises to 86 μm² per μm³ by 5 eV. The sphere's plasmon needs ε₁ near −3.5 and a small ε₂.", "From 6.71 eV to 7.71 eV, ε₁ is negative for one polarisation and positive for another. But to count as hyperbolic it has to be larger in size than ε₂ in both, and no such range is 0.05 eV wide. Within that stretch it comes nearest at 7.19 eV, where ε is −0.31 + 3.7i nearly perpendicular to the ab plane and 0.29 + 3.4i at 5° from a."]}, "run_times": {"this_property": ["r²SCAN single point with independent-particle optics (9 atoms, 525 k-points, 164 bands, k·p interpolation between the k-points): 73 s on 16 vCPUs (AMD EPYC)."]}}